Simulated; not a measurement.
{"formula": "Pd12ZnSb3", "space_group": "P4/mmm", "property": "relaxed structure and formation energy", "method": {"name": "r²SCAN", "program": "dft", "known_error": "On alloys and other crystals with few anions or none in our tests, it missed measured formation enthalpies by 0.05 eV per atom and volumes by 1.5% on average. Its competing phases and elements may have used any of our builds. Put on one zero, their energies agreed within 0.13 meV per atom in nine of ten, but about one magnetic run in fifty ended in another state."}, "notes": ["A learned potential took the relaxation's first steps, and DFT finished it. No distortion of lower symmetry was looked for, except any that an order of spins or orbitals brings, so the crystal may be unstable against one.", "The values with spin–orbit coupling rest on a further run, with no atom moved. All the others leave it out.", "The hull is built from a list of measured and predicted phases of these elements, in the same method. Most of those were relaxed by a learned potential and then loosely by DFT, which in a few left the potential's cell as it was.", "In our tests the cohesive energies of 22 transition metals missed by 0.4 eV per atom on average, and a compound carries its elements' errors in proportion.", "The states at the Fermi level are averaged over about 0.1 eV.", "A label such as Pd1 counts that element's sites, in the structure's order.", "The formation energy is relative to fcc Pd (ferromagnetic in r²SCAN, unlike the real metal; the moments lower that metal by about 10 meV per Pd atom), hcp Zn and rhombohedral Sb.", "Our list of phases has no other structure of this formula, so none was compared."], "values": {"formation_energy_eV_per_atom": -0.383, "energy_above_hull_meV_per_atom": 32, "cohesive_energy_eV_per_atom": 4.03, "band_gap_eV": 0.0, "states_at_fermi_level_per_eV_per_atom": 0.28, "unenhanced_sommerfeld_coefficient_mJ_per_K2_per_mol_of_atoms": 0.66, "density_g_per_cm3": 11.2, "volume_Å3_per_atom": 15.82, "magnetic_order": "none", "formation_energy_with_spin_orbit_eV_per_atom": -0.377, "band_gap_with_spin_orbit_eV": 0.0, "states_at_fermi_level_with_spin_orbit_per_eV_per_atom": 0.29, "dimensions_of_bonding": 3, "is_polar": false, "nearest_neighbours_Å": {"Pd–Sb": 2.73, "Pd–Pd": 2.75, "Pd–Zn": 2.75}, "neighbours": {"Pd1": "8 Pd at 2.75 Å and 4 Zn at 2.83 Å [cuboctahedron]", "Pd2, Pd3 and Pd5": "8 Pd at 2.80 to 2.88 Å and 4 Sb at 2.82 to 2.95 Å [cuboctahedron]", "Pd4": "2 Sb at 2.73 Å, 8 Pd (2 at 2.75, 4 at 2.83 and 2 at 2.88 Å) and 2 Zn at 2.75 Å [cuboctahedron]", "Zn": "12 Pd (8 at 2.75 and 4 at 2.83 Å) [cuboctahedron]", "Sb1 and Sb2": "12 Pd at 2.73 to 2.95 Å [cuboctahedron]"}, "shortest_distances_of_other_pairs_Å": {"Zn–Sb": 3.75}, "lowest_mixture_of_other_formulas": [{"formula": "Pd20Sb7", "space_group": "R-3", "share_of_atoms": 0.562, "formation_energy_eV_per_atom": -0.439, "structure_is_from": "the Materials Project"}, {"formula": "Pd5Sb", "space_group": "C2/m", "share_of_atoms": 0.25, "formation_energy_eV_per_atom": -0.315, "structure_is_by_analogy": true}, {"formula": "Pd2Zn", "space_group": "Pnma", "share_of_atoms": 0.188, "formation_energy_eV_per_atom": -0.48, "structure_is_from": "the Materials Project"}], "energy_above_that_mixture_meV_per_atom": 32}, "structure": {"cell": {"a": 4, "c": 15.818}, "sites": [["Pd", "1a", 0, 0, 0], ["Pd", "1b", 0, 0, 0.5], ["Pd", "2g", 0, 0, 0.2501], ["Pd", "4i", 0, 0.5, 0.1193], ["Pd", "4i", 0, 0.5, 0.3739], ["Zn", "1c", 0.5, 0.5, 0], ["Sb", "1d", 0.5, 0.5, 0.5], ["Sb", "2h", 0.5, 0.5, 0.2372]], "relaxed_in": "r²SCAN", "before_relaxation": {"source": "a calculated one from the Alexandria database", "space_group": "P4/mmm", "cell": {"a": 4.025, "c": 16.024}, "sites": [["Pd", "1a", 0, 0, 0], ["Pd", "1b", 0, 0, 0.5], ["Pd", "2g", 0, 0, 0.2503], ["Pd", "4i", 0, 0.5, 0.1201], ["Pd", "4i", 0, 0.5, 0.3739], ["Zn", "1c", 0.5, 0.5, 0], ["Sb", "1d", 0.5, 0.5, 0.5], ["Sb", "2h", 0.5, 0.5, 0.2377]]}}, "notes_on_the_results": {"notes": ["The relaxed crystal is itself among the listed phases, one from Alexandria.", "No lower state came from starting with parallel spins."]}, "run_times": {"relaxation_and_ground_state": ["The learned potential PET-MAD, first guess at the structure, which DFT may not use (16 atoms): 23 s on 4 vCPUs (AMD EPYC).", "r²SCAN single point, 3 runs (16 atoms): from 11 s (243 k-points, light settings) to 52 s (243 k-points, spin-polarised, light settings) on 4 vCPUs (Intel Xeon), summing to 97 s.", "r²SCAN single point, 2 runs (16 atoms): 11 s (243 k-points, spin-polarised, light settings) and 21 s (864 k-points) on 16 vCPUs (AMD EPYC).", "r²SCAN relaxation (16 atoms, 243 k-points, 5 steps): 11 s on 16 vCPUs (AMD EPYC).", "r²SCAN single point with band energies (16 atoms, 196 k-points, bands at 103 k-points): 34 s on 4 vCPUs (AMD EPYC 9R45).", "r²SCAN single point with density of states (16 atoms, 98 k-points, 784-point k-mesh for the density of states): 15 s on 16 vCPUs (AMD EPYC).", "r²SCAN+SOC single point with density of states (16 atoms, 98 k-points, 784-point k-mesh for the density of states): 60 s on 16 vCPUs (AMD EPYC).", "Together these used 42 vCPU-minutes."]}}